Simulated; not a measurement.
{"formula": "LiBa2Fe2N3", "space_group": "C2/c", "property": "lattice thermal conductivity", "of": {"temperature_K": 600}, "method": {"name": "the phonons' Boltzmann equation with three-phonon, four-phonon and isotope scattering but none by spins, and wave-like tunnelling between branches, on forces from r²SCAN", "program": "The DFT code, phono3py 4.13 and FourPhonon 1.3, with our own scripts for the force constants", "known_error": "In our test of r²SCAN near 300 K on 7 crystals with such strongly damped phonons, it was typically a factor of 1.4 from the measured value, and mostly too low. None of those was a metal or a magnet, or held hydrogen."}, "notes": ["The crystal is taken as perfectly ordered, and any mixing of its elements on one kind of site, as in a solid solution, would usually lower the conductivity, and greatly if their masses differ widely.", "The conductivity is a mean over directions, for the perfect lattice as it is at 0 K, whether or not that survives to this temperature.", "The force constants were fitted to the forces in 86 randomly displaced supercells, with Born charges found by perturbation theory with PBEsol+U, on the crystal as relaxed in that, with a U of 3.5 eV on Fe.", "The forces are those of the antiferromagnetic state that was calculated, at 0 K. Heat that the spins carry is left out, and so is their scattering of phonons. That scattering would lower the lattice's part, above all where the spins are disordered. In our test at 300 K, MnF₂, MnO and MnTe, and NiO and Fe₂O₃ with a U, came out at 0.7 to 1.4 times their measured conductivities, but Cr₂O₃ at 3.4 times.", "The strongest bonds set the cubic forces' share, which says little of a loosely held atom.", "The carriers' medians are weighted by the heat that each mode carries, and that of the free path needn't be the product of the other two. These medians follow whichever modes still carry the heat, so more scattering can raise them.", "Branches are counted from the lowest at each wavevector.", "The phonons' mesh has 490 wavevectors, and a listed mode's share of the heat is that of all its equivalent wavevectors together. The modes nearest Γ also stand for the longer waves that the mesh misses, so their shares, and those of the lowest frequencies, depend on the mesh.", "Tunnelling between branches is in the conductivity, and is left out of the shares of the heat and of the medians.", "The heat capacity and the diffusivity too are the vibrations' alone.", "Wavevectors q are in the reciprocal axes of the conventional cell. After ≡ comes the shortest equivalent one.", "The remaining notes are on the crystal's structure and ground state.", "r²SCAN can choose the wrong magnetic order, or give one to a crystal that really has none."], "caution": "Some of these results are doubtful; see the notes after them.", "structure": {"cell": {"a": 6.877, "b": 11.785, "c": 6.779, "beta": 92.52}, "sites": [["Li", "4e", 0, 0.187, 0.25], ["Ba", "8f", 0.2461, 0.0689, 0.9018], ["Fe", "8f", 0.1347, 0.294, 0.6069], ["N", "4e", 0, 0.5991, 0.25], ["N", "8f", 0.1368, 0.1449, 0.5017]], "relaxed_in": "r²SCAN", "starting_structure": "a calculated one from the Materials Project"}, "values": {"conductivity_W_per_m_K": 1.7, "conductivity_by_axis_W_per_m_K": {"a": 1.9, "b": 1.6, "c": 1.6}, "isotopically_pure_conductivity_W_per_m_K": 1.7, "conductivity_in_100_nm_grains_W_per_m_K": 1.5, "conductivity_by_axis_within_one_100_nm_grain_W_per_m_K": {"a": 1.6, "b": 1.3, "c": 1.4}, "frequency_below_which_heat_is_carried_in_100_nm_grains_cm-1": {"50%": 53, "90%": 160}, "percent_of_heat_by_the_lowest_three_branches_in_100_nm_grains": 69, "lattice_thermal_diffusivity_mm2_per_s": 0.75, "isochoric_heat_capacity_MJ_per_m3_K": 2.29, "heat_carriers": {"median_free_path_nm": 13, "median_speed_km_per_s": 2.3, "median_lifetime_ps": 5.4, "percent_of_heat_capacity_that_carries_half_the_heat": 0.94}, "frequency_below_which_heat_is_carried_cm-1": {"50%": 49, "90%": 141}, "percent_of_heat_by_frequency_cm-1": {"0 to 20": 8, "20 to 40": 29, "40 to 60": 27, "60 to 80": 12, "80 to 100": 5, "100 to 120": 5, "120 to 140": 4, "140 to 160": 2, "160 to 180": 2, "180 to 200": 1, "over 200": 5}, "percent_of_heat_by_branch": {"1": 28, "2": 21, "3": 25, "4": 1, "5": 2, "6": 1, "7 to 48": 22}, "modes_that_carry_the_most_heat": [{"branch": 3, "at": "q = (0, 1/5, 0)", "equivalent_wavevectors": 2, "frequency_cm-1": 29, "speed_km_per_s": 5.0, "lifetime_ps": 26, "percent_of_heat": 4.2}, {"branch": 3, "at": "q = (0, 1/5, 1/7)", "equivalent_wavevectors": 4, "frequency_cm-1": 40, "speed_km_per_s": 4.3, "lifetime_ps": 9.2, "percent_of_heat": 2.3}, {"branch": 1, "at": "q = (0, 1/5, 0)", "equivalent_wavevectors": 2, "frequency_cm-1": 11, "speed_km_per_s": 2.0, "lifetime_ps": 90, "percent_of_heat": 2.2}, {"branch": 3, "at": "q = (1/7, 1/5, 0)", "equivalent_wavevectors": 4, "frequency_cm-1": 41, "speed_km_per_s": 4.3, "lifetime_ps": 8.5, "percent_of_heat": 2.1}, {"branch": 3, "at": "q = (1/7, 0, 0)", "equivalent_wavevectors": 2, "frequency_cm-1": 30, "speed_km_per_s": 4.2, "lifetime_ps": 14, "percent_of_heat": 2.1}, {"branch": 1, "at": "q = (1/7, 1/5, 0)", "equivalent_wavevectors": 4, "frequency_cm-1": 22, "speed_km_per_s": 2.6, "lifetime_ps": 19, "percent_of_heat": 1.7}, {"branch": 3, "at": "q = (0, 0, 1/7)", "equivalent_wavevectors": 2, "frequency_cm-1": 29, "speed_km_per_s": 4.0, "lifetime_ps": 13, "percent_of_heat": 1.7}, {"branch": 1, "at": "q = (0, 0, 1/7)", "equivalent_wavevectors": 2, "frequency_cm-1": 17, "speed_km_per_s": 2.5, "lifetime_ps": 24, "percent_of_heat": 1.3}], "heat_capacity_weighted_anharmonic_linewidth_percent_of_frequency": 4.9, "cubic_forces_at_classical_thermal_displacements_percent_of_harmonic": 29, "four_phonon_percent_of_heat_carrying_phonons_scattering": 9, "tunnelling_percent_of_conductivity": 15}, "ground_state": {"method": "r²SCAN", "program": "dft", "energy_above_hull_meV_per_atom": 0, "magnetic_order": "antiferromagnetic"}, "notes_on_the_results": {"notes": ["The conductivity would be 9% higher without four-phonon scattering, and unchanged in the relaxation-time approximation.", "Our own correction for the longest sound waves, which phono3py's mesh samples poorly, gives 10% of the conductivity.", "The grains' walls are taken to scatter every phonon. The conductivity in grains includes 0.26 W/(m K) of tunnelling, which was calculated again with the walls' scattering added to the modes' widths. The values by axis within one grain include tunnelling.", "Tunnelling isn't calculated again for the mean values without four-phonon scattering and with one isotope of each element, but is held at 0.26 W/(m K).", "By the fitted force constants, the lowest optical mode at Γ is 76 cm⁻¹, moving the atoms mostly along c, with 99% of its kinetic energy on Ba; and the lowest mode of the waves that double the cell, at the zone-boundary point q = (1, 0, 0) ≡ (0, 1, 0), is 47 cm⁻¹, with 85% of its kinetic energy on Ba. A mode can be low because its atoms are heavy, so these shares needn't show which atom is held most loosely.", "At 600 K its phonons are strongly damped. Heat then also shifts their frequencies, which is left out, and can change the value by a third or more.", "A separate calculation of its harmonic spectrum, by frozen waves, found no imaginary mode at its own wavevectors.", "The remaining notes are on the crystal's structure and ground state.", "Without a U, the gap in r²SCAN of a compound with moments on an open d shell can be several times too narrow."]}, "run_times": {"this_property": ["Drawing of randomly displaced supercells: 2 s on 4 vCPUs (AMD EPYC).", "r²SCAN single point, 90 runs (spin-polarised): from 14 s (48 atoms, 2×2×2 k-mesh) to 87 s (80 atoms, 16 k-points) on 16 vCPUs, summing to 54 min.", "PBEsol+U single point, 4 runs (16 atoms, spin-polarised): from 15 s (3×3×3 k-mesh, light settings) to 19 s (32 k-points) on 4 vCPUs (AMD EPYC), summing to 69 s.", "PBEsol+U single point, 2 runs (16 atoms, spin-polarised): 23 s (192 k-points) and 27 s (144 k-points) on 16 vCPUs (AMD EPYC).", "PBEsol+U search for the lowest filling of the orbitals, 2 runs (16 atoms, 12 k-points, spin-polarised, light settings): 13 to 14 s each on 4 vCPUs (AMD EPYC).", "PBEsol+U relaxation (16 atoms, 72 k-points, spin-polarised, 6 steps): 24 s on 16 vCPUs (AMD EPYC).", "PBEsol+U single point with band energies, 3 runs (16 atoms, 144 k-points, spin-polarised): from 23 s (bands at 17 k-points) to 51 s (bands at 151 k-points) on 16 vCPUs (AMD EPYC), summing to 1.7 min.", "PBEsol+U DFPT permittivity and Born charges with their ground state (16 atoms, 96 k-points, further k-points of its own for the field's response, spin-polarised): 1.7 min on 16 vCPUs (AMD EPYC).", "phono3py and FourPhonon, phonon Boltzmann transport with three-phonon scattering and randomly sampled four-phonon processes, after a fit of force constants to given forces (16 atoms, 490 three-phonon q-points): 12 min on 16 vCPUs (AMD EPYC).", "Together these used 19 vCPU-hours."]}}